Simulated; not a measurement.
{"formula": "Mg(XeF2)2(AsF6)2", "space_group": "Pbam", "property": "lattice thermal conductivity", "of": {"temperature_K": 300}, "method": {"name": "the phonons' Boltzmann equation with three-phonon, four-phonon and isotope scattering, and wave-like tunnelling between branches, on forces from r²SCAN+rVV10", "program": "The DFT code, phono3py 4.13 and FourPhonon 1.3, with our own scripts for the force constants", "known_error": "In our tests near 300 K, some in PBEsol, crystals that were too anharmonic for this method or had imaginary modes came out at 0.3 to 4 times the measured value."}, "notes": ["An element's sites are numbered in the order in which the structure lists them.", "Wavevectors q are in the reciprocal axes of the conventional cell.", "The values leave out spin–orbit coupling.", "The remaining notes are on the crystal's structure and ground state.", "The gap of a halide in r²SCAN+rVV10 is typically 25 to 35% too narrow, by our tests.", "With spin–orbit coupling a gap in r²SCAN+rVV10 is usually too narrow, so it needn't be nearer the real one than the gap without."], "caution": "Some of these results are doubtful; see the notes after them.", "values": {"conductivity_W_per_m_K": null}, "structure": {"cell": {"a": 9.13, "b": 13.553, "c": 5.37}, "sites": [["Mg", "2a", 0, 0, 0], ["As", "4h", 0.2328, 0.075, 0.5], ["Xe", "4g", 0.1362, 0.3362, 0], ["F", "4g", -0.0419, 0.2569, 0], ["F", "4g", 0.1731, 0.9198, 0], ["F", "4h", 0.2421, 0.2013, 0.5], ["F", "4h", 0.2945, 0.4494, 0.5], ["F", "8i", 0.0909, 0.0851, 0.2694], ["F", "8i", 0.1388, 0.5657, 0.2681]], "relaxed_in": "r²SCAN+rVV10", "starting_structure": "a measured one from the Crystallography Open Database"}, "ground_state": {"method": "r²SCAN+rVV10", "program": "dft", "energy_above_hull_meV_per_atom": 0, "magnetic_order": "none"}, "notes_on_the_results": {"notes": ["The conductivity isn't settled, since at 300 K the calculated widths of its phonons are on average 13.5% of their frequencies, and we trust this perturbation theory only up to 8%. Without four-phonon scattering, whose calculated rates are unsure once they are so high, the mean width would be 5.3%. The fitted force constants give no imaginary phonon.", "Much of the heat would pass by tunnelling between modes, which this method overestimates in a crystal of weakly bound layers, chains or molecules. The solution itself came to 0.50 W/(m K), as a mean over directions. That and the figures below may be far off, and count as no values. In our tests, crystals that were too anharmonic mostly came out at 0.4 to 0.9 times their measured conductivities, but CuI at 4 times. The force constants were fitted to the forces in 36 randomly displaced supercells, with Born charges found by perturbation theory with r²SCAN.", "By direction, the solution came to 0.51 W/(m K) along a, 0.35 along b and 0.63 along c. The lowest isn't settled, since much of it is tunnelling between modes, which this method overestimates across weakly bound layers or chains. The middle principal value, 0.51, may be too high, since 75% of it is tunnelling between modes, which this method overestimates across weakly bound chains or molecules.", "The heat capacity is 2.09 MJ/(m³ K). In displacements as large as classical thermal motion's, the cubic forces are 16% of the harmonic ones. The strongest bonds set that figure, which says little of a loosely held atom. Over all the modes, most of which carry little heat, the phonons' widths are on average 13.5% of their frequencies, and would be 5.3% without four-phonon scattering. Four-phonon collisions make 37% of the scattering of those that carry the heat.", "Half of the heat is carried by phonons below 69 cm⁻¹, and nine tenths below 426, in a spectrum that reaches 759 and whose widest gap runs from 141 to 199. Half is carried by free paths of over 0.76 nm, in modes that hold 4.3% of the heat capacity. Half is carried by phonons that are faster than 1.2 km/s, and half by those that live longer than 0.73 ps. These medians follow whichever modes still carry the heat, so more scattering can raise them.", "By frequency, in steps of 100 cm⁻¹ from zero, the shares of the heat are 57, 3, 17, 11, 3, 4 and 2%, with 4% above 700. By branch, counted from the lowest at each wavevector, the first 6 carry 10, 11, 11, 3, 5 and 1%, and the other 120 together 61%.", "These are the 8 modes with the largest shares of the heat on this mesh of 105 wavevectors, each with its number of equivalent wavevectors, its frequency, speed and lifetime, and their joint share: branch 3 at q = (1/5, 0, 0), ×2, 24 cm⁻¹, 3.0 km/s, 5.0 ps, 4.9%; branch 5 at q = (1/5, 1/3, 0), ×4, 30 cm⁻¹, 2.2 km/s, 3.0 ps, 3.3%; branch 2 at q = (0, 0, 1/7), ×2, 16 cm⁻¹, 1.7 km/s, 6.8 ps, 3.1%; branch 3 at q = (0, 1/3, 0), ×2, 17 cm⁻¹, 1.9 km/s, 4.7 ps, 2.3%; branch 2 at q = (0, 1/3, 0), ×2, 13 cm⁻¹, 1.6 km/s, 4.9 ps, 1.8%; branch 1 at q = (1/5, 1/3, 0), ×4, 14 cm⁻¹, 1.3 km/s, 4.0 ps, 1.6%; branch 2 at q = (1/5, 0, 1/7), ×4, 24 cm⁻¹, 1.6 km/s, 2.7 ps, 1.5%; branch 1 at q = (1/5, 1/3, 1/7), ×8, 19 cm⁻¹, 1.2 km/s, 2.5 ps, 1.5%. The modes nearest Γ also stand for the longer waves that the mesh misses, so their shares, and those of the lowest frequencies, depend on the mesh. The four-phonon rates are sampled at random, so the lifetime and share of a mode that is scattered mostly that way can be far off.", "It would be 35% higher without four-phonon scattering, 1% higher with one isotope of each element, and 1% lower by relaxation times, which treat every collision as resisting the flow. Tunnelling between modes gives 66% of it, or 0.33 W/(m K), which is left out of the shares of the heat above. Our own correction for the longest sound waves, which phono3py's mesh samples poorly, gives 4% of the conductivity. In grains of 100 nm, whose walls scatter every phonon, it is 0.49 W/(m K), or 98% as much. That includes 0.33 W/(m K) of tunnelling, which was calculated again with the walls' scattering added to the modes' widths. Of the heat in those grains, tunnelling aside, half is carried below 75 cm⁻¹ and nine tenths below 431, and the lowest three branches carry 30%. Tunnelling isn't calculated again for the mean values without four-phonon scattering and with one isotope of each element, but is held at 0.33 W/(m K).", "By the fitted force constants, the lowest optical mode at Γ is 30 cm⁻¹, moving the atoms mostly along a, with 54% of its kinetic energy on F (17% on F5 and 15% on F3), 30% on As and 12% on Xe; and the lowest mode of the waves that double the cell, at q = (0, 0, 1/2), is 18 cm⁻¹, with 45% of its kinetic energy on F (17% on F1 and 14% on F6), 40% on Xe and 15% on As. Under 40 cm⁻¹ the fit can be off by tens of cm⁻¹, and can hide a weak instability. A mode can be low because its atoms are heavy, so these shares needn't show which atom is held most loosely.", "At 300 K its phonons are strongly damped. Heat then also shifts their frequencies, which is left out, and can change the value by a third or more.", "In its harmonic spectrum, by frozen waves, a mode at Γ or on the zone's boundary is too soft, beside the calculation's noise, to be sure of its frequency or that it's real.", "The remaining notes are on the crystal's structure and ground state.", "The crystal's relaxation moved far from the starting structure.", "Its volume ends 8% smaller and its cell's b ends 11% shorter than in the measured structure from which it began. The calculation leaves out thermal and zero-point expansion.", "The ground state's band edges weren't searched for again with spin–orbit coupling, so its gap with that may be too wide."]}, "run_times": {"this_property": ["Drawing of randomly displaced supercells: 3 s on 4 vCPUs (Intel Xeon).", "r²SCAN+rVV10 single point, 40 runs: from 8 s (126 atoms, 2 k-points) to 54 s (168 atoms, 4 k-points) on 16 vCPUs, summing to 16 min.", "r²SCAN DFPT permittivity and Born charges with their ground state (42 atoms, 16 k-points, further k-points of its own for the field's response): 59 s on 16 vCPUs (AMD EPYC).", "phono3py and FourPhonon, phonon Boltzmann transport with three-phonon scattering and randomly sampled four-phonon processes, after a fit of force constants to given forces (42 atoms, 105 three-phonon q-points): 8.2 min on 16 vCPUs (AMD EPYC).", "Together these used 6.8 vCPU-hours."]}}